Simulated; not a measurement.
{"formula": "Ti6NbMo2", "space_group": "P-3m1", "property": "magnetic moments under pressure", "method": {"name": "r²SCAN, from cells of slightly less and more volume with the shape and atoms relaxed, at 0 K", "program": "dft", "known_error": "In our tests of r²SCAN on three strongly magnetic metals, the net moment's fall with pressure was within 12% of the measured one in two of them, but three times too small in YFe₂, and in 29 crystals whose d ln m/d ln V was 1 or more, another meta-GGA found no magnetic order in half, and typically differed by a factor of two in the rest."}, "caution": "The crystal's structure or ground state is in some doubt; see the notes after the results.", "structure": {"cell": {"a": 4.737, "c": 7.746}, "sites": [["Ti", "2c", 0, 0, 0.331], ["Ti", "2d", "1/3", "2/3", 0.1295], ["Ti", "2d", "1/3", "2/3", 0.766], ["Nb", "1a", 0, 0, 0], ["Mo", "2d", "1/3", "2/3", 0.4456]], "relaxed_in": "r²SCAN", "starting_structure": "a calculated one from the Alexandria database"}, "values": {"log_moment_slope_with_log_volume": 2.7, "hydrostatic_bulk_modulus_GPa": 138}, "ground_state": {"method": "r²SCAN", "program": "dft", "energy_above_hull_meV_per_atom": 69, "magnetic_order": "ferrimagnetic"}, "notes_on_the_results": {"notes": ["With 2% less and more volume (steps of 0.02 in ln V), and the shape and atoms relaxed, in the same magnetic order, the pressure changes by +2.88 and −2.66 GPa, which is a bulk modulus of 138 GPa. Each 1% of volume changes a by 0.35% and c by 0.31%.", "The integral of the spin density's size, which is 0.40 μB per atom, changes by −5.28% when squeezed and by +5.54% when stretched, so d ln m/d ln V is 2.70. The net moment changes by −0.004 and −0.011 μB per formula unit.", "The remaining notes are on the crystal's structure and ground state.", "DFT often gives a metal weak moments that the real one lacks, so this one's may not be real."]}, "run_times": {"this_property": ["r²SCAN relaxation in a fixed cell, 7 runs (9 atoms, 756 k-points, spin-polarised): from 15 s (3 steps) to 94 s (5 steps) on 16 vCPUs, summing to 6.0 min."]}}